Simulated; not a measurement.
{"formula": "Cu2SnO3", "space_group": "Imm2", "property": "Seebeck coefficient against doping and temperature", "of": {"carriers": "holes"}, "method": {"name": "Boltzmann equation at a constant relaxation time, on r²SCAN's bands with spin–orbit coupling", "program": "The DFT code and BoltzTraP2 26.3.1", "known_error": "In our tests on six undoped semimetals at 300 K, it had the wrong sign in four, and missed the measured coefficients by 9 to 177 μV/K. In later tests with the DFT code on ScAs and WSi₂, whose bands overlap by over 1 eV, it had the right signs, and missed their small coefficients by up to 7 μV/K. Our only test on a doped crystal whose bands overlap by over 0.1 eV in r²SCAN was Cu₃SbSe₄, which is really a semiconductor, and there it missed measured coefficients by up to 340 μV/K."}, "notes": ["BoltzTraP2 interpolated the bands from 552 k-points that symmetry leaves distinct, and misses further points near the edges by about 1 meV.", "Each mass is that of one parabolic band with as many holes and the same conductivity or Seebeck coefficient. Those are of the holes alone, and count the undoped crystal's own among them.", "The values without an axis are for grains of all orientations side by side.", "While one sign of carrier conducts, the coefficient depends on how the relaxation time changes with energy, and not on its length. The second set of values has scattering in proportion to the density of states, which in doped crystals missed measurements by more, nearly always falling short, and sometimes had the wrong sign. Among undoped semimetals it had the measured sign in CoSi, NbP, NbAs, TaAs and ScAs, but on r²SCAN's bands not in Fe₂VAl.", "Doping only moves the Fermi level in the static crystal's bands, which is crude at 10²¹ per cm³. Phonon drag and polarons are left out, and whether the crystal can be so doped or so heated isn't calculated.", "The remaining notes are on the crystal's structure and ground state.", "r²SCAN puts Cu's and Ag's filled d levels too high, so such a compound's gap is typically 0.8 to 1.5 eV too narrow, and can close."], "caution": "Some of these results are doubtful; see the notes after them.", "values": {"net_doping_per_cm3": [1e+18, 1e+19, 1e+20, 1e+21], "seebeck_coefficient_microvolt_per_K": {"300 K": [-14, -13, -6, 48], "600 K": [-15, -14, -8, 45], "900 K": [-26, -25, -21, 20]}, "seebeck_coefficient_with_scattering_by_density_of_states_microvolt_per_K": {"300 K": [15, 15, 21, 23], "600 K": [-30, -30, -24, 11], "900 K": [-67, -67, -64, -33]}, "seebeck_coefficient_by_axis_microvolt_per_K": {"a": {"300 K": [-18, -17, -10, 51], "600 K": [-19, -18, -11, 48], "900 K": [-29, -28, -23, 23]}, "b": {"300 K": [43, 43, 46, 40], "600 K": [34, 35, 39, 52], "900 K": [23, 23, 26, 42]}, "c": {"300 K": [-55, -55, -51, 56], "600 K": [-51, -50, -44, 32], "900 K": [-57, -56, -52, -4]}}, "conductivity_over_relaxation_time_1e18_per_ohm_m_s": {"300 K": [15, 15, 15, 20], "600 K": [20, 20, 20, 23], "900 K": [26, 26, 26, 27]}, "conductivity_over_relaxation_time_by_axis_1e18_per_ohm_m_s": {"a": {"300 K": [18, 18, 18, 24], "600 K": [25, 25, 25, 28], "900 K": [33, 33, 33, 34]}, "b": {"300 K": [12, 12, 13, 22], "600 K": [16, 16, 16, 21], "900 K": [19, 19, 19, 22]}, "c": {"300 K": [14, 14, 14, 13], "600 K": [19, 19, 19, 19], "900 K": [26, 26, 26, 24]}}, "undoped_seebeck_coefficient_microvolt_per_K": {"300 K": -14, "600 K": -15, "900 K": -26}, "undoped_seebeck_coefficient_with_scattering_by_density_of_states_microvolt_per_K": {"300 K": 15, "600 K": -30, "900 K": -67}, "undoped_seebeck_coefficient_by_axis_microvolt_per_K": {"a": {"300 K": -18, "600 K": -19, "900 K": -29}, "b": {"300 K": 42, "600 K": 34, "900 K": 23}, "c": {"300 K": -55, "600 K": -51, "900 K": -57}}, "undoped_conductivity_over_relaxation_time_1e18_per_ohm_m_s": {"300 K": 15, "600 K": 20, "900 K": 26}, "undoped_conductivity_over_relaxation_time_by_axis_1e18_per_ohm_m_s": {"a": {"300 K": 18, "600 K": 25, "900 K": 33}, "b": {"300 K": 12, "600 K": 16, "900 K": 19}, "c": {"300 K": 14, "600 K": 19, "900 K": 26}}, "undoped_carriers_of_each_sign_per_cm3": {"300 K": 3.6e+20, "600 K": 5.5e+20, "900 K": 8e+20}, "fermi_level_below_the_valence_band_top_eV": {"300 K": [0.08, 0.08, 0.08, 0.16], "600 K": [0.08, 0.08, 0.09, 0.16], "900 K": [0.08, 0.08, 0.08, 0.15]}, "conductivity_mass_in_electron_masses": {"300 K": [1.4, 1.4, 1.4, 1.5], "600 K": [1.6, 1.6, 1.6, 1.8], "900 K": [1.9, 1.9, 2.0, 2.1]}, "seebeck_mass_in_electron_masses": {"300 K": [2.1, 2.1, 2.1, 2.2], "600 K": [2.1, 2.1, 2.1, 2.1], "900 K": [2.0, 2.0, 2.0, 2.0]}, "highest_power_factor_over_relaxation_time_1e10_W_per_m_K2_s": {"300 K": 4.5, "600 K": 4.6, "900 K": 1.1}, "doping_at_that_power_factor_per_cm3": {"300 K": 1e+21, "600 K": 1e+21, "900 K": 1e+21}, "seebeck_coefficient_at_that_power_factor_microvolt_per_K": {"300 K": 48, "600 K": 45, "900 K": 20}, "overlap_of_these_bands_eV": 0.15}, "structure": {"cell": {"a": 3.398, "b": 11.093, "c": 4.128}, "sites": [["Cu", "4d", 0, 0.2908, 0], ["Sn", "2a", 0, 0, 0.0141], ["O", "2b", 0, 0.5, 0.2587], ["O", "4d", 0, 0.1489, 0.2837]], "relaxed_in": "r²SCAN", "starting_structure": "a guess, made by putting other elements into a known structure and scaling its cell"}, "ground_state": {"method": "r²SCAN", "program": "dft", "energy_above_hull_meV_per_atom": 345, "magnetic_order": "none"}, "notes_on_the_results": {"notes": ["The undoped crystal's own electrons and holes change the coefficient by 10 μV/K or more up to 10²¹ per cm³ at 300 K, up to 10²¹ at 600 K and up to 10²¹ at 900 K, and the second set's often at heavier doping and lower temperature too. Those values, of which some even have their sign reversed, hang on the overlap, and on giving electrons and holes the same relaxation time. r²SCAN can close a real gap. HSE06 gives these bands no gap.", "The bands have an overlap of 0.15 eV, against an overlap of 0.17 eV without spin–orbit coupling. A narrow gap or an overlap can change much with the method, and these results with it.", "Within 0.3 eV of their top, the valence bands have maxima at the zone-boundary point k = (0, 1, 0) (one valley). Here k is in the reciprocal axes of the conventional cell. Valleys with a barrier of under 15 meV between them count as one.", "If the real crystal has a gap, even HSE06 may leave it too narrow or closed, since the structure was relaxed without one, which can move the bonds that set it.", "The undoped values hang on the overlap, and the coefficient above all on the assumption that electrons and holes have the same relaxation time. At 300 K the two sets disagree even in its sign, so the bands alone don't settle it.", "The highest power factor is sought among the dopings of 10¹⁷ to 10²¹ per cm³ that give the coefficient the carriers' own sign, and leave the Fermi level within 0.5 eV of the overlap. At 300, 600 and 900 K it is still rising at one of those limits. At 300, 600 and 900 K its coefficient is under 100 μV/K in size, so the carriers' own conduction of heat would leave a poor thermoelectric.", "The remaining notes are on the crystal's structure and ground state.", "The crystal's relaxation moved far from the starting structure.", "Another structure of this formula, one built by analogy in space group P6_322, lies 225 meV per atom below the crystal."]}, "run_times": {"this_property": ["r²SCAN+SOC single point with band energies, 4 runs (6 atoms, 720 k-points): from 19 s (bands at 93 k-points) to 25 s (bands at 256 k-points) on 16 vCPUs (AMD EPYC), summing to 87 s.", "BoltzTraP2, band interpolation and Boltzmann transport (6 atoms, 12 bands, 552 irreducible k-points): 35 s on 4 vCPUs (AMD EPYC).", "BoltzTraP2, band interpolation and search for valleys (6 atoms, 12 bands, 552 irreducible k-points): 32 s on 4 vCPUs (AMD EPYC).", "Together these used 28 vCPU-minutes."]}}